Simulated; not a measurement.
{"formula": "Rb2AlPu3O12", "space_group": "C2/m", "property": "orbital make-up of the electronic states", "method": {"name": "r²SCAN+U (U = 1 eV on Pu), with Löwdin's projections of the states", "program": "dft", "known_error": "We haven't tested it with a U on an f shell, and without a U another choice of orbitals often changes a share by 10 to 60% of itself, and typically moves a centre by 0.1 eV, or by 0.3 for an early metal's d and 0.7 for a metal's p."}, "notes": ["The DFT code projects the states on free atoms' orbitals, made orthogonal by Löwdin's method, and our own script averages over energy, so counts and shares are approximate.", "A shell's centre is the mean energy of the middle 80% of its filled states, over all its element's atoms, and its marks are the means around their 10% and 90% points. Its count includes its share of the bonds, so a formally empty shell has one too.", "What a shell has below the lowest energy that is counted, as in the 2s bands of N, O and F, is left out, so its count can be short.", "Energies are from the valence-band top, and states are counted down to −12 eV, or −17 for Rb 4p. A shell may have gaps between its marks, so its centre is a mean and needn't be a level. Weight in a distant band can pull a mark far out, and the centre too.", "The U lowers the filled states of the shell that it acts on and raises the empty ones, so these figures depend on its size.", "In reality the 5f states of Pu are much changed by spin–orbit coupling and by correlation, which are left out, so their figures are only a rough guide.", "The shares of the highest filled and the lowest empty state are means over any states that are degenerate with them. Those within 0.3 eV can differ, since a flatter band nearby can outweigh that state.", "The rest of the states lies in shells that aren't named, such as most elements' outer s, or in no orbital, as between the atoms. Most metals' empty p shells aren't projected on, so their neighbours' counts and shares take in part of that weight.", "The d shell of Pu is wide enough to take in part of the neighbours' states, so its weight in the filled states can be too high.", "These states are calculated without spin–orbit coupling, which would split Rb 4p.", "The remaining notes are on the crystal's structure and ground state.", "With spin–orbit coupling a gap in r²SCAN+U is usually too narrow, so it needn't be nearer the real one than the gap without.", "r²SCAN+U can choose the wrong magnetic order, or give one to a crystal that really has none.", "With a U, an order of the f orbitals can distort a crystal far more than it really does."], "caution": "The crystal's structure or ground state is in some doubt; see the notes after the results.", "values": {"filled_shells": {"Rb 4p": {"electrons_per_atom": 6.0, "centre_eV": -9.52, "lower_mark_eV": -9.6, "upper_mark_eV": -9.5}, "Al 3p": {"electrons_per_atom": 0.6, "centre_eV": -4.48, "lower_mark_eV": -5.5, "upper_mark_eV": -2.4}, "Pu 6d": {"electrons_per_atom": 1.6, "centre_eV": -3.51, "lower_mark_eV": -4.9, "upper_mark_eV": -2.1}, "Pu 5f": {"electrons_per_atom": 4.7, "centre_eV": -2.0, "lower_mark_eV": -3.4, "upper_mark_eV": -0.5}, "O 2p": {"electrons_per_atom": 4.5, "centre_eV": -2.52, "lower_mark_eV": -4.4, "upper_mark_eV": -0.7}}, "shares_within_0.3_eV_of_the_valence_band_top_percent": {"Pu 5f": 55, "O 2p": 41, "Pu 6d": 1, "the rest": 3}, "shares_within_0.3_eV_of_the_conduction_band_bottom_percent": {"Pu 5f": 78, "O 2p": 18, "Pu 6d": 1, "the rest": 3}, "shares_of_the_highest_filled_state_percent": {"Pu 5f": 60, "O 2p": 38, "the rest": 2}, "shares_of_the_lowest_empty_state_percent": {"Pu 5f": 74, "O 2p": 23, "the rest": 3}}, "structure": {"cell": {"a": 12.086, "b": 7.772, "c": 7.271, "beta": 119.87}, "sites": [["Rb", "4i", 0.3609, 0, 0.6125], ["Al", "2a", 0, 0, 0], ["Pu", "2c", 0, 0, 0.5], ["Pu", "4e", 0.25, 0.25, 0], ["O", "4i", 0.053, 0, 0.2882], ["O", "4i", 0.3278, 0, 0.0664], ["O", "8j", 0.1225, 0.1765, 0.0588], ["O", "8j", 0.1315, 0.1841, 0.6616]], "relaxed_in": "r²SCAN+U (U = 1 eV on Pu)", "starting_structure": "a calculated one from the Alexandria database"}, "ground_state": {"method": "r²SCAN+U", "program": "dft", "energy_above_hull_meV_per_atom": 115, "magnetic_order": "antiferromagnetic"}, "notes_on_the_results": {"notes": ["The highest energy at which Rb 4p holds most of the states is −9.45 eV, and the next band begins 2.80 eV above that.", "The remaining notes are on the crystal's structure and ground state.", "The crystal's relaxation began in space group R-3m with 18 atoms in the primitive cell, and didn't keep that symmetry.", "The ground state's moments on plutonium are the spins alone, without the orbital moments that spin–orbit coupling brings. The real moments on plutonium, and their order, may be quite different, or they may vanish.", "The electrons with a U may settle in several states, and this is the lowest that a search found in this cell.", "The ground state's band edges weren't searched for again with spin–orbit coupling, so its gap with that may be too wide."]}, "run_times": {"this_property": ["r²SCAN+U single point with density of states (36 atoms, 48 k-points, 405-point k-mesh for the density of states, spin-polarised): 6.3 min on 16 vCPUs (Intel Xeon)."]}}